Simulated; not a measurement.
{"formula": "La2Rh5GaB2", "space_group": "P4/mbm", "property": "relaxed structure and formation energy", "method": {"name": "r²SCAN", "program": "dft", "known_error": "On alloys and other crystals with few anions or none in our tests, it missed measured formation enthalpies by 0.05 eV per atom and volumes by 1.5% on average. Its competing phases and elements may have used any of our builds. Put on one zero, their energies agreed within 0.13 meV per atom in nine of ten, but about one magnetic run in fifty ended in another state."}, "notes": ["A learned potential took the relaxation's first steps, and DFT finished it. No distortion of lower symmetry was looked for, except any that an order of spins or orbitals brings, so the crystal may be unstable against one.", "The hull is built from a list of measured and predicted phases of these elements, in the same method. Most of those were relaxed by a learned potential and then loosely by DFT, which in a few left the potential's cell as it was.", "In our tests the cohesive energies of 22 transition metals missed by 0.4 eV per atom on average, and a compound carries its elements' errors in proportion.", "The states at the Fermi level are averaged over about 0.1 eV.", "A label such as Rh1 counts that element's sites, in the structure's order.", "Our list of phases has no other structure of this formula, so none was compared."], "structure": {"cell": {"a": 9.701, "c": 3.233}, "sites": [["La", "4g", 0.1776, 0.6776, 0], ["Rh", "2c", 0, 0.5, 0.5], ["Rh", "8j", 0.0693, 0.2246, 0.5], ["Ga", "2a", 0, 0, 0], ["B", "4g", 0.3799, 0.8799, 0]], "relaxed_in": "r²SCAN", "before_relaxation": {"source": "a calculated one from the Alexandria database", "space_group": "P4/mbm", "cell": {"a": 9.748, "c": 3.257}, "sites": [["La", "4g", 0.1774, 0.6774, 0], ["Rh", "2c", 0, 0.5, 0.5], ["Rh", "8j", 0.0693, 0.2241, 0.5], ["Ga", "2a", 0, 0, 0], ["B", "4g", 0.3795, 0.8795, 0]]}}, "values": {"formation_energy_eV_per_atom": -0.694, "energy_above_hull_meV_per_atom": 101, "cohesive_energy_eV_per_atom": 5.72, "band_gap_eV": 0.0, "states_at_fermi_level_per_eV_per_atom": 0.35, "unenhanced_sommerfeld_coefficient_mJ_per_K2_per_mol_of_atoms": 0.83, "density_g_per_cm3": 9.65, "volume_Å3_per_atom": 15.21, "magnetic_order": "none", "dimensions_of_bonding": 3, "is_polar": false, "nearest_neighbours_Å": {"Rh–B": 2.26, "La–B": 2.78, "Rh–Ga": 2.79}, "neighbours": {"La": "3 B (1 at 2.78 and 2 at 2.94 Å), 10 Rh (2 at 2.92, 4 at 2.97 and 4 at 3.04 Å) and 2 La at 3.23 Å", "Rh1": "4 B at 2.31 Å, 4 Rh at 2.76 Å and 4 La at 2.92 Å", "Rh2": "2 B at 2.26 Å (91° apart), 2 Rh at 2.76 and 2.83 Å, 2 Ga at 2.79 Å and 4 La (2 at 2.97 and 2 at 3.04 Å)", "Ga": "8 Rh at 2.79 Å and 2 Ga at 3.23 Å", "B": "6 Rh (4 at 2.26 and 2 at 2.31 Å) and 3 La (1 at 2.78 and 2 at 2.94 Å) [BRh₆La₃ tricapped trigonal prism]"}, "shortest_distances_of_other_pairs_Å": {"La–Ga": 3.57}, "lowest_mixture_of_other_formulas": [{"formula": "La2Rh5B4", "space_group": "Fmmm", "share_of_atoms": 0.44, "formation_energy_eV_per_atom": -0.762, "structure_is_from": "the Materials Project"}, {"formula": "LaRh3Ga2", "space_group": "P6/mmm", "share_of_atoms": 0.24, "formation_energy_eV_per_atom": -0.872, "structure_is_from": "the Materials Project"}, {"formula": "LaRh3B", "space_group": "Pm-3m", "share_of_atoms": 0.2, "formation_energy_eV_per_atom": -0.733, "structure_is_from": "the Materials Project"}, {"formula": "La2Rh3Ga", "space_group": "R-3m", "share_of_atoms": 0.12, "formation_energy_eV_per_atom": -0.864, "structure_is_from": "Alexandria"}], "energy_above_that_mixture_meV_per_atom": 101}, "notes_on_the_results": {"notes": ["The formation energy is relative to double hcp La, fcc Rh, α-Ga and α-rhombohedral B.", "No lower state came from starting with parallel spins."]}, "run_times": {"relaxation_and_ground_state": ["The learned potential PET-MAD, first guess at the structure, which DFT may not use (20 atoms): 12 s on 4 vCPUs (Intel Xeon).", "r²SCAN single point, 4 runs (20 atoms): from 18 s (108 k-points, light settings) to 67 s (108 k-points, spin-polarised, light settings) on 4 vCPUs (Intel Xeon), summing to 2.8 min.", "r²SCAN single point (20 atoms, 288 k-points): 8 s on 16 vCPUs (AMD EPYC).", "r²SCAN relaxation, 2 runs (20 atoms): 28 s (126 k-points, 6 steps) and 30 s (288 k-points, 4 steps) on 16 vCPUs (Intel Xeon).", "r²SCAN single point with band energies (20 atoms, 144 k-points, bands at 102 k-points): 15 s on 16 vCPUs (AMD EPYC).", "Together these used 34 vCPU-minutes."]}}